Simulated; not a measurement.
{"formula": "Fe9Ti3O16", "space_group": "P-1", "property": "band gap", "method": {"name": "HSE06, without phonons or spin–orbit coupling", "program": "dft", "known_error": "In our tests on 44 magnetic insulators of 3d metals, HSE06 missed the measured gap, mostly an edge of absorption, by 0.7 eV on average, and was usually too wide."}, "notes": ["The least direct gap is taken within one spin.", "Coordinates of k are in the reciprocal axes of the conventional cell.", "The remaining notes are on the crystal's structure and ground state.", "r²SCAN+U can choose the wrong magnetic order, or give one to a crystal that really has none."], "caution": "The crystal's structure or ground state is in some doubt; see the notes after the results.", "structure": {"cell": {"a": 5.982, "b": 10.426, "c": 10.468, "alpha": 98.46, "beta": 90.24, "gamma": 106.33}, "sites": [["Fe", "1a", 0, 0, 0], ["Fe", "1b", 0, 0, 0.5], ["Fe", "1d", 0.5, 0, 0], ["Fe", "1h", 0.5, 0.5, 0.5], ["Fe", "2i", 0.1008, 0.694, 0.5362], ["Fe", "2i", 0.1471, 0.8101, 0.2204], ["Fe", "2i", 0.2464, 0.4956, 0.7458], ["Fe", "2i", 0.2487, 0.503, 0.2546], ["Fe", "2i", 0.2462, 0.9941, 0.7513], ["Fe", "2i", 0.3538, 0.1996, 0.285], ["Fe", "2i", 0.4031, 0.2979, 0.973], ["Ti", "1c", 0, 0.5, 0], ["Ti", "1f", 0.5, 0, 0.5], ["Ti", "2i", 0.1246, 0.754, 0.8781], ["Ti", "2i", 0.3746, 0.256, 0.632], ["O", "2i", 0.0522, 0.6064, 0.1756], ["O", "2i", 0.0654, 0.1408, 0.1866], ["O", "2i", 0.0675, 0.6337, 0.6978], ["O", "2i", 0.0874, 0.1274, 0.6696], ["O", "2i", 0.1583, 0.3783, 0.065], ["O", "2i", 0.1811, 0.8591, 0.0438], ["O", "2i", 0.1933, 0.3614, 0.5587], ["O", "2i", 0.2112, 0.8868, 0.5666], ["O", "2i", 0.2782, 0.6195, 0.935], ["O", "2i", 0.2991, 0.1025, 0.9278], ["O", "2i", 0.3286, 0.1218, 0.4428], ["O", "2i", 0.33, 0.6357, 0.4384], ["O", "2i", 0.4218, 0.8583, 0.817], ["O", "2i", 0.4324, 0.3576, 0.7935], ["O", "2i", 0.4469, 0.3899, 0.3155], ["O", "2i", 0.4525, 0.8791, 0.3353]], "relaxed_in": "r²SCAN+U (U = 2.5 eV on Fe and 1.4 eV on Ti)", "starting_structure": "a calculated one from the Materials Project"}, "values": {"band_gap_eV": 1.51, "gap_type": "between opposite spins", "valence_top_at": "zone-boundary point k = (0.5, −0.5, 0.5)", "conduction_bottom_at": "zone-boundary point k = (0.5, −0.5, 0)", "least_direct_gap_eV": 1.68, "least_direct_gap_at": "zone-boundary point k = (0, 0.5, −0.5)", "sizes_of_the_largest_moments_within_atomic_spheres_μB": {"Fe": 3.8}}, "ground_state": {"method": "r²SCAN+U", "program": "dft", "energy_above_hull_meV_per_atom": 10, "band_gap_eV": 1.03, "magnetic_order": "ferrimagnetic"}, "notes_on_the_results": {"notes": ["The valence top is in the minority spin, and the conduction bottom in the other.", "The remaining notes are on the crystal's structure and ground state.", "The lowest calculated mixture of competing phases rests on the fitted energy of Fe, with which that metal's compounds are usually off by 0.1 eV for each of its atoms, and seldom by over 0.3. Alloys and other metal-rich compounds of Fe are left out in r²SCAN+U, and one of them might lower the mixture."]}, "run_times": {"this_property": ["HSE06 single point with band energies, 2 runs (56 atoms, 12 k-points, bands at 6 k-points, spin-polarised): 2.7 to 6.1 min each on 32 vCPUs (Intel Xeon).", "PBEsol+U single point, 2 runs (56 atoms, 6 k-points, spin-polarised): 41 to 62 s each on 4 vCPUs (Intel Xeon).", "PBEsol+U search for the lowest filling of the orbitals (56 atoms, 6 k-points, spin-polarised, light settings): 3.8 min on 16 vCPUs (Intel Xeon).", "Together these used 5.8 vCPU-hours."]}}